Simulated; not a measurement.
{"formula": "CaP4O11", "space_group": "P2_1/c", "property": "Bader charges", "method": {"name": "r²SCAN, with Bader's analysis of the density", "program": "our DFT code", "known_error": "In our tests on over 100 crystals, our DFT code's and VASP's mean charges of an element differed by 0.01 e in the median, and by about 0.3 e at most, in perchlorates, where our DFT code's match a calculation with all the electrons."}, "notes": ["Sites are numbered by element in the order of the structure's list, and are given only where an element's atoms differ by 0.05 e or more.", "A Bader charge is not an oxidation state: in a salt it's usually smaller, and in an alloy it also counts how the atoms share the space.", "Our own script averages the atoms' charges, and gives any maximum of the density on a bond between two like atoms of a non-metal or metalloid to those atoms.", "The remaining notes are on the crystal's structure and ground state.", "The gap in r²SCAN is typically 20 to 30% too narrow, by our tests."], "structure": {"cell": {"a": 8.617, "b": 12.723, "c": 12.157, "beta": 133.01}, "sites": [["Ca", "4e", 0.0057, 0.0282, 0.2358], ["P", "4e", 0.0019, 0.7128, 0.9073], ["P", "4e", 0.3471, 0.1565, 0.604], ["P", "4e", 0.3478, 0.667, 0.2289], ["P", "4e", 0.3581, 0.504, 0.6699], ["O", "4e", 0.0027, 0.6049, 0.864], ["O", "4e", 0.0277, 0.1939, 0.1759], ["O", "4e", 0.1692, 0.2217, 0.575], ["O", "4e", 0.2195, 0.7338, 0.082], ["O", "4e", 0.2244, 0.6093, 0.2505], ["O", "4e", 0.23, 0.5295, 0.7058], ["O", "4e", 0.2706, 0.0127, 0.0166], ["O", "4e", 0.2839, 0.0933, 0.4792], ["O", "4e", 0.4574, 0.0945, 0.7532], ["O", "4e", 0.4979, 0.5987, 0.2276], ["O", "4e", 0.4921, 0.7464, 0.8552]], "relaxed_in": "r²SCAN", "starting_structure": "a calculated one from the Materials Project"}, "values": {"mean_charges_e": {"Ca": 1.71, "P": 3.87, "O": -1.56}, "charges_of_unlike_sites_e": {"O1": -1.55, "O2": -1.54, "O3": -1.6, "O4": -1.6, "O5": -1.53, "O6": -1.55, "O7": -1.54, "O8": -1.52, "O9": -1.59, "O10": -1.59, "O11": -1.59}, "mean_basin_volumes_Å3": {"Ca": 12.2, "P": 3.0, "O": 17.6}}, "ground_state": {"method": "r²SCAN", "program": "our DFT code", "energy_above_hull_meV_per_atom": 0, "magnetic_order": "none"}, "notes_on_the_results": {"notes": ["The basins leave out 11% of the cell, where the density is under 0.001 electrons per bohr³."]}, "run_times": {"this_property": ["Our DFT code, r²SCAN single point with Bader charges (64 atoms, 36 k-points): 56 s on 16 vCPUs (AMD EPYC)."]}}